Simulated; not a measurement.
{"formula": "Ca2InSbO6", "space_group": "P2_1/c", "property": "Seebeck coefficient against doping and temperature", "of": {"carriers": "electrons"}, "method": {"name": "Boltzmann equation at a constant relaxation time, on r²SCAN's bands with spin–orbit coupling", "program": "The DFT code and BoltzTraP2 26.3.1", "known_error": "In our only tests with gaps over 1 eV in r²SCAN, on three oxides and TiCoSb, whose gaps reach 2.2 eV, it fell short of all 14 measured coefficients, typically by a third."}, "notes": ["BoltzTraP2 interpolated the bands from 143 k-points that symmetry leaves distinct, and misses further points near the edges by about 3 meV.", "Each mass is that of one parabolic band with as many electrons and the same conductivity or Seebeck coefficient.", "The values without an axis are for grains of all orientations side by side. In so low a symmetry the axes are the conductivity's principal ones, which are found anew at each doping and temperature.", "While one sign of carrier conducts, the coefficient depends on how the relaxation time changes with energy, and not on its length. The second set of values has scattering in proportion to the density of states, which in doped crystals missed measurements by more, nearly always falling short, and sometimes had the wrong sign.", "The highest power factor is sought among the dopings of 10¹⁷ to 10²¹ per cm³ that give the coefficient the carriers' own sign, and leave the Fermi level within 0.5 eV of the gap.", "Doping only moves the Fermi level in the static crystal's bands, which is crude at 10²¹ per cm³. Phonon drag and polarons are left out, and whether the crystal can be so doped or so heated isn't calculated.", "The remaining notes are on the crystal's structure and ground state.", "The gap in r²SCAN is typically 20 to 30% too narrow, by our tests."], "caution": "Some of these results are doubtful; see the notes after them.", "values": {"net_doping_per_cm3": [1e+18, 1e+19, 1e+20, 1e+21], "seebeck_coefficient_microvolt_per_K": {"300 K": [-381, -193, -59, null], "600 K": [-472, -277, -109, null], "900 K": [-526, -330, -150, null]}, "seebeck_coefficient_with_scattering_by_density_of_states_microvolt_per_K": {"300 K": [-332, -151, -37, null], "600 K": [-422, -230, -74, null], "900 K": [-475, -280, -107, null]}, "seebeck_coefficient_by_axis_microvolt_per_K": {"best conducting": {"300 K": [-381, -193, -59, null], "600 K": [-472, -278, -110, null], "900 K": [-526, -330, -150, null]}, "second": {"300 K": [-381, -193, -59, null], "600 K": [-471, -277, -109, null], "900 K": [-525, -329, -149, null]}, "third": {"300 K": [-382, -193, -59, null], "600 K": [-472, -278, -110, null], "900 K": [-526, -330, -150, null]}}, "conductivity_over_relaxation_time_1e18_per_ohm_m_s": {"300 K": [0.066, 0.66, 6.2, null], "600 K": [0.064, 0.64, 6.1, null], "900 K": [0.062, 0.62, 6.0, null]}, "conductivity_over_relaxation_time_by_axis_1e18_per_ohm_m_s": {"best conducting": {"300 K": [0.072, 0.71, 6.7, null], "600 K": [0.07, 0.69, 6.6, null], "900 K": [0.068, 0.67, 6.5, null]}, "second": {"300 K": [0.065, 0.64, 6.1, null], "600 K": [0.063, 0.62, 5.9, null], "900 K": [0.061, 0.6, 5.8, null]}, "third": {"300 K": [0.062, 0.61, 5.8, null], "600 K": [0.06, 0.6, 5.7, null], "900 K": [0.058, 0.58, 5.6, null]}}, "fermi_level_above_the_conduction_band_bottom_eV": {"300 K": [-0.05, 0.02, 0.18, null], "600 K": [-0.15, -0.03, 0.17, null], "900 K": [-0.28, -0.1, 0.14, null]}, "conductivity_mass_in_electron_masses": {"300 K": [0.43, 0.43, 0.45, null], "600 K": [0.44, 0.44, 0.46, null], "900 K": [0.45, 0.46, 0.47, null]}, "seebeck_mass_in_electron_masses": {"300 K": [0.42, 0.42, 0.43, null], "600 K": [0.42, 0.42, 0.43, null], "900 K": [0.43, 0.43, 0.44, null]}, "highest_power_factor_over_relaxation_time_1e10_W_per_m_K2_s": {"300 K": 2.7, "600 K": 7.4, "900 K": 13}, "doping_at_that_power_factor_per_cm3": {"300 K": 2e+19, "600 K": 7e+19, "900 K": 1e+20}, "seebeck_coefficient_at_that_power_factor_microvolt_per_K": {"300 K": -131, "600 K": -133, "900 K": -134}, "gap_of_these_bands_eV": 3.16}, "structure": {"cell": {"a": 5.521, "b": 5.712, "c": 9.638, "beta": 124.82}, "sites": [["Ca", "4e", 0.2336, 0.0548, 0.7485], ["In", "2a", 0, 0, 0], ["Sb", "2d", 0.5, 0, 0.5], ["O", "4e", 0.1559, 0.1899, 0.4479], ["O", "4e", 0.2557, 0.7121, 0.4407], ["O", "4e", 0.3677, 0.0422, 0.2613]], "relaxed_in": "r²SCAN", "starting_structure": "a calculated one from the Open Quantum Materials Database"}, "ground_state": {"method": "r²SCAN", "program": "dft", "energy_above_hull_meV_per_atom": 0, "magnetic_order": "none"}, "notes_on_the_results": {"notes": ["The bands have a gap of 3.16 eV, against a gap of 3.16 eV without spin–orbit coupling.", "Within 0.3 eV of their bottom, the conduction bands have minima at Γ (one valley).", "A null Seebeck coefficient at one doping is where the Fermi level would lie over 0.5 eV beyond the gap, which wasn't calculated."]}, "run_times": {"this_property": ["r²SCAN+SOC single point with band energies, 3 runs (20 atoms, 36 k-points): from 40 s (bands at 46 k-points) to 92 s (bands at 89 k-points) on 16 vCPUs (Intel Xeon), summing to 3.1 min.", "BoltzTraP2, band interpolation and Boltzmann transport (20 atoms, 19 bands, 143 irreducible k-points): 6 s on 4 vCPUs (AMD EPYC).", "BoltzTraP2, band interpolation and search for valleys (20 atoms, 19 bands, 143 irreducible k-points): 2 s on 4 vCPUs (AMD EPYC).", "Together these used 50 vCPU-minutes."]}}